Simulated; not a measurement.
{"title": "A matched pair for the selective deposition of HfO₂: HfCl₄, with BuSH as the inhibitor, on Cu(111) and on ZnO", "precursor": "HfCl₄ [hafnium tetrachloride]", "inhibitor": "BuSH [butanethiol]", "co-reactant": "H₂O [water]", "series": ["Selective deposition: HfCl₄ [hafnium tetrachloride], after BuSH [butanethiol], on two surfaces. The first is bare Cu(111), and the second is each member in turn"], "method": "Plane-wave PAW DFT, on periodic slabs. Learned potentials quenched any glass and proposed the poses and paths, and r²SCAN+rVV10 refined the lowest, so it gives the structures, bond lengths and charges. The other functionals' energies are single points on those structures, with hybrids only where the slab has a gap. A lower pose or path may exist, and only a few sorts of first reaction were searched. On a layer those were up to three sorts at what is left of the surface, and one attack on the inhibitor.", "known_errors": "Such calculations failed our test of whether they predict a measured selectivity. A kinetic rule, which we fixed beforehand, turned their energies into a call of growth on one surface, on the other, or with no selectivity. It was right for 22 of 50 published cases (44%), where always saying “no selectivity” is right for 25. Of the 25 selective cases it got 6 and had 3 backwards, and it called 9 of the other 25 selective. Where all the functionals agreed it was right for 19 of 38. On 24 further cases it got 11, as does that same guess. This tests the slabs, the energies and that rule together, and says nothing of any one energy's accuracy. The simpler comparisons of rates that are given here weren't tested themselves, and neither they nor the methods' agreement should be read as a forecast of whether or where a film grows. Each surface is one small, ideal patch, which is taken to stay as it is. A rate is that of the most reactive site that was found, however scarce, so a face with few such sites can seem as reactive as one with many. Steps, grain boundaries, dirt, later reactions, the precursor's decomposition in the gas and the growth of nuclei are left out, so a ratio of first steps' rates isn't a film's selectivity. This method's transition states missed our check against measurements: r²SCAN+rVV10 put 18 of 19, mostly of small molecules on silicon and metals, lower against the gas than experiments do, and was off by 0.38 eV on average (76% of their mean size, or 3.7 decades in a rate at 250 °C), and rev-vdW-DF2 by 0.30 eV (59%). A second check judged r²SCAN+rVV10's mean errors by pass marks that we fixed beforehand. Its measurements are mostly of small molecules, and its desorptions mostly of weakly bound ones, near 200 K. The 55 free-energy barriers to desorption from metals were 22% off, mostly too high, which passes, but is no better than guessing one value for all (rev-vdW-DF2 was 30% off, mostly too low, and misses). Without Au and Ag r²SCAN+rVV10's error is 32%, which would miss. The 31 on bare oxides and graphite were 18% off, which passes (rev-vdW-DF2 was 29% off, and misses). The 20 prefactors of desorption were 1.5 decades off, mostly too high, which only just passes, but is no better than guessing one value for all. The 16 free-energy barriers to a first reaction on metals were 26% off, mostly too low, which misses (rev-vdW-DF2 was 26% off, mostly too low, and misses). The 14 free-energy barriers to a layer's decomposition on metals were 51% off, mostly too high, which misses, and is no better than guessing one value for all (rev-vdW-DF2 was 50% off, and misses). The worst was four times too high, in a perfect layer that left its fragments no free site, and 3 more layers gave no value. The 10 chances that a precursor reacts at a collision were 4.2 decades off, too high in 8, which misses, and is no better than guessing one value for all (rev-vdW-DF2 was 4.0 decades off, too high in 8, and misses). About half of those references are our estimates from the dose that saturates a face, whereas the calculation is for its best site. The 12 chances that H₂ or CH₄ reacts at a collision with a metal were 1.6 decades off, too high in 12, which passes (rev-vdW-DF2 was 1.0 decades off, too high in 10, and passes). The 43 full layers' densities were 27% off, which misses. On metals the outcome was right for 42 of 43 molecules that react on heating, and 18 of 27 that leave whole, which misses. Another 5 of its slowest cases hadn't ended. No rate was checked for a precursor of Mo, Ru or Hf, on a native oxide, or for any precursor on a layer.", "definitions": "Energies are electronic ones, in eV, with no zero-point term. A binding energy, a top and a reaction energy count from the surface and the molecule apart, and are negative where they lie lower. A reaction's top is its highest saddle, or what stands in for one, and its products may lie higher still. Its barrier is that top above the whole molecule's bound state, as it's given. No barrier was searched between that state and the gas or a path's start, so the desorption barrier is taken as the binding's size. A reaction's values are those of the site where its path was followed, and its product may lie lower at another. A table of the fastest reaction's rates takes each method's own fastest at each temperature. But on a layer each reaction's way in from the gas was followed too, and gives the top where it's the harder step. A layer's loss counts from the intact layer, with any co-reactant apart. It's that of one of the better-held molecules, so a weaker one may go sooner, and the last ones later. A method that has no value for it is given r²SCAN+rVV10's in the fates. Those and the uptakes are a freshly dosed layer's, before any co-reactant. A star marks what is bound to the surface, and ·H a molecule or ligand that has taken up a hydrogen.", "rates": {"about": "Rates are by transition-state theory, from each named method's energies on r²SCAN+rVV10's structures, with a value for each temperature. The spread is the range of the methods' logarithms. rev-vdW-DF2 and optB88-vdW are close kin, so their agreement shows little. Gases are ideal, with their translation, rigid rotation, symmetry number and spin. Calculated vibrations are r²SCAN+rVV10's harmonic ones, of the whole molecule and of the surface's light atoms that it engages. A small imaginary one counts as real, and any under 50 cm⁻¹ is raised to that. Vibrations from the clean face are r²SCAN+rVV10's harmonic ones for the same sort of state without the inhibitor, so they leave out any entropy that crowding takes. Estimated vibrations come from a rule of ours, which turns a gas's rigid motions into soft vibrations and is fitted to calculated ones, so their prefactors are only typical ones. On 919 calculated states, most of them outside that fit, it misses the free energy's thermal part by 12% on average (about 13-fold in a rate at 280 °C), and by far more with bulky ligands, so it's shifted to match a like calculated state where there is one. Every site is taken to cover 0.2 nm², to match the calculated one, to ignore its neighbours and to trap each molecule that strikes it while it's empty. Desorption follows from that by detailed balance. “At once” marks a constant over kT/h, about 10¹³ s⁻¹, where this theory fails and no spread is given. A reaction's rate is how fast an unreacted site is converted for good, if that were its only reaction. A product can fall back until its by-product leaves, or until a further step uses it up, which is assumed to take a second. Only the time that a site spends unreacted is counted, unless a reaction's note says otherwise, so a rate can exceed that step's. A reaction with no barrier, whose product lies below the bound molecule, is taken straight from the gas, with no wait as that molecule, so its rate is an upper limit. A layer's group that leaves as a molecule counts as lost only once it's in the gas. An H atom that splits off an arriving molecule on a metal is assumed not to return. The rate includes the wait for a molecule, so it can't exceed the collisions, and methods that all reach that limit may still differ on the barrier. Tunnelling, other conformers and a weakly bound molecule's free gliding are left out, so the spread isn't the whole error. These are single steps on an ideal face, and not rates of growth.", "celsius": [150, 250, 350], "pressures_Pa": {"precursor": 10, "inhibitor": 100, "co-reactant": 100}}, "surfaces": {"Cu(111)": {"is": "bare Cu(111)", "work_function_eV": {"r²SCAN+rVV10": 4.93}}, "ZnO": {"is": "hydroxylated wurtzite ZnO(0001), with 5.6 bridging OH per nm²", "note": "The slab is undoped, so the field of the crystal's spontaneous polarisation isn't screened by carriers.", "slab's_band_edges_from_the_vacuum_eV": {"r²SCAN+rVV10": {"highest_filled": -4.23, "lowest_empty": -2.67}, "HSE06-D3(BJ)": {"highest_filled": -4.99, "lowest_empty": -2.13}}}}, "precursor_on_the_clean_surfaces": {"Cu(111)": {"cell": "0.88 nm², 64 atoms before the gas, 4×4 k-points and 510 eV", "whole_molecule": {"held_by": "4 bonds between its Hf and the face's Cu and 3 bonds between its Cl and the face's Cu", "shortest_distances_Å": {"its Hf to the face's Cu": 2.51, "its Cl to the face's Cu": 2.43}, "its_most_stretched_bond": "Hf–Cl, by 8%", "bader_charge_of_the_bound_molecule_e": -0.3, "binding_energy_eV": {"r²SCAN+rVV10": -1.24, "rev-vdW-DF2": -0.72, "optB88-vdW": -0.78, "spread": "0.52 eV (42%)"}, "vibrations": "calculated", "desorption": {"log10_prefactor_per_second_at_250_C": 16.5, "log10_rate_constant_per_second": {"r²SCAN+rVV10": [3.0, 5.6, 7.4], "rev-vdW-DF2": [9.2, 10.6, 11.6], "optB88-vdW": [8.5, 10.1, 11.1], "spread": [6.2, 5.0, 4.2]}}}, "fastest_reaction_by_r²SCAN+rVV10_at_250_C": {"equation": "HfCl₄ → HfCl₃* + Cl*", "doubts": ["Some of these results are doubtful; see the notes after them."], "sort": "scission of its Hf–Cl bond", "lengths_at_its_top_Å": {"Hf–Cl, parting": 2.95}, "bader_charge_of_the_gas's_atoms_at_its_end_e": -0.21, "reaction_energy_eV": {"r²SCAN+rVV10": -1.19, "rev-vdW-DF2": -0.71, "optB88-vdW": -0.77, "spread": "0.48 eV (40%)"}, "vibrations": "calculated", "log10_prefactor_per_second_at_250_C": 12.8, "notes_on_the_results": {"doubts": ["By r²SCAN+rVV10 at 250 °C its product mostly falls back, so its rate rests on the assumed further step, and would be higher if that is quicker, as when its parts move apart on the metal or one of them desorbs."]}}}, "ZnO": {"cell": "1.08 nm², 114 atoms before the gas, 1×1 k-points and 540 eV", "doubts": ["Some of these results are doubtful; see the notes after them."], "whole_molecule": {"held_by": "1 bond between its Hf and the face's O and 3 bonds between its Cl and the face's Zn", "shortest_distances_Å": {"its Hf to the face's O": 1.84, "its Cl to the face's Zn": 2.41}, "its_most_stretched_bond": "Hf–Cl, by 11%", "bader_charge_of_the_bound_molecule_e": -0.25, "binding_energy_eV": {"r²SCAN+rVV10": -3.83, "rev-vdW-DF2": -3.35, "optB88-vdW": -3.55, "HSE06-D3(BJ)": -4.12, "ωB97M-V": -3.83, "spread": "0.77 eV (20%)"}, "vibrations": "calculated", "desorption": {"log10_prefactor_per_second_at_250_C": 17.9, "log10_rate_constant_per_second": {"r²SCAN+rVV10": [-26.0, -17.6, -11.9], "rev-vdW-DF2": [-20.3, -13.0, -8.0], "optB88-vdW": [-22.7, -14.9, -9.7], "HSE06-D3(BJ)": [-29.5, -20.4, -14.3], "ωB97M-V": [-26.1, -17.7, -12.0], "spread": [9.2, 7.4, 6.3]}}}, "fastest_reaction_by_r²SCAN+rVV10_at_250_C": {"equation": "HfCl₄ → HfCl₃* + Cl*", "doubts": ["Some of these results are doubtful; see the notes after them."], "sort": "scission of its Hf–Cl bond", "lengths_at_its_top_Å": {"Hf–Cl, parting": 2.55, "Hf–O, forming": 2.2, "Cl–Zn, forming": 2.69}, "bader_charge_of_the_gas's_atoms_at_its_end_e": -0.21, "reaction_energy_eV": {"r²SCAN+rVV10": -4.38, "rev-vdW-DF2": -3.94, "optB88-vdW": -4.12, "HSE06-D3(BJ)": -4.72, "ωB97M-V": -4.43, "spread": "0.78 eV (18%)"}, "vibrations": "calculated", "log10_prefactor_per_second_at_250_C": 12.8, "notes_on_the_results": {"doubts": ["Its reaction energy is that of a lower form of the product, to which no way was calculated."]}}, "other_reactions": [{"equation": "O–H* + HfCl₄ → O–HfCl₃* + HCl", "doubts": ["Some of these results are doubtful; see the notes after them."], "r²SCAN+rVV10": {"reaction_energy_with_the_by_product_in_the_gas_eV": -2.18}, "notes_on_the_results": {"doubts": ["Its path passes through a minimum at -4.38 eV in r²SCAN+rVV10, and its rate includes the wait there, with another state's vibrations standing in for that minimum's."]}}], "notes_on_the_results": {"doubts": ["The face has rearranged under the bound molecule, in that 7 of its Zn–O and 1 of its O–H bonds parted. The binding includes that, and no barrier to it was searched for."]}}}, "inhibitor_on_the_clean_surfaces": {"Cu(111)": {"cell": "0.88 nm², 64 atoms before the gas, 4×4 k-points and 510 eV", "whole_molecule": {"held_by": "1 bond between its S and the face's Cu", "shortest_distances_Å": {"its S to the face's Cu": 2.34}, "bader_charge_of_the_bound_molecule_e": 0.05, "binding_energy_eV": {"r²SCAN+rVV10": -1.14, "rev-vdW-DF2": -0.9, "optB88-vdW": -1.0, "spread": "0.24 eV (21%)"}, "vibrations": "calculated", "desorption": {"log10_prefactor_per_second_at_250_C": 17.3, "log10_rate_constant_per_second": {"r²SCAN+rVV10": [4.6, 7.0, 8.7], "rev-vdW-DF2": [7.4, 9.3, 10.6], "optB88-vdW": [6.3, 8.4, 9.9], "spread": [2.8, 2.3, 1.9]}}}, "fastest_reaction_by_r²SCAN+rVV10_at_250_C": {"equation": "BuSH → SBu* + H*, by S–H scission", "doubts": ["Some of these results are doubtful; see the notes after them."], "sort": "scission of its S–H bond", "lengths_at_its_top_Å": {"S–H, parting": 1.67}, "bader_charge_of_the_gas's_atoms_at_its_end_e": -0.68, "reaction_energy_eV": {"r²SCAN+rVV10": -1.89, "rev-vdW-DF2": -1.42, "optB88-vdW": -1.44, "spread": "0.47 eV (25%)"}, "vibrations": "calculated", "log10_prefactor_per_second_at_250_C": 13.1, "notes_on_the_results": {"doubts": ["Its reaction energy is that of a lower form of the product, to which no way was calculated."]}}, "other_reactions": [{"equation": "BuSH → SH* + C₄H₉*", "doubts": ["Some of these results are doubtful; see the notes after them."], "r²SCAN+rVV10": {"reaction_energy_eV": -1.34}, "notes_on_the_results": {"doubts": ["At 250 °C its product mostly falls back.", "Its reaction energy is that of a lower form of the product, to which no way was calculated."]}}]}, "ZnO": {"cell": "1.08 nm², 114 atoms before the gas, 1×1 k-points and 540 eV", "doubts": ["Some of these results are doubtful; see the notes after them."], "whole_molecule": {"held_by": "1 bond between its S and the face's Zn", "shortest_distances_Å": {"its S to the face's Zn": 2.54}, "bader_charge_of_the_bound_molecule_e": 0.05, "binding_energy_eV": {"r²SCAN+rVV10": -0.95, "rev-vdW-DF2": -0.64, "optB88-vdW": -0.86, "HSE06-D3(BJ)": -0.9, "ωB97M-V": -0.86, "spread": "0.31 eV (33%)"}, "vibrations": "calculated", "desorption": {"log10_prefactor_per_second_at_250_C": 17.3, "log10_rate_constant_per_second": {"r²SCAN+rVV10": [7.1, 9.1, 10.4], "rev-vdW-DF2": [10.8, 12.1, 12.9], "optB88-vdW": [8.3, 10.0, 11.2], "HSE06-D3(BJ)": [7.7, 9.6, 10.8], "ωB97M-V": [8.2, 10.0, 11.1], "spread": [3.7, 3.0, 2.5]}}}, "fastest_reaction_by_r²SCAN+rVV10_at_250_C": {"equation": "OH* + BuSH → SBu* + H₂O", "doubts": ["Some of these results are doubtful; see the notes after them."], "sort": "condensation of its S–H with the face's O–H group", "reaction_energy_with_the_by_product_in_the_gas_eV": {"r²SCAN+rVV10": -0.77, "rev-vdW-DF2": -0.61, "optB88-vdW": -0.72, "HSE06-D3(BJ)": -0.95, "ωB97M-V": -0.75, "spread": "0.34 eV (44%)"}, "the_same_with_the_product_settled_to_a_lower_form_which_the_rates_do_not_use_eV": {"r²SCAN+rVV10": -0.98, "rev-vdW-DF2": -0.83, "optB88-vdW": -0.94, "HSE06-D3(BJ)": -1.18, "ωB97M-V": -0.95, "spread": "0.35 eV (36%)"}, "desorption_barrier_of_the_by_product_eV": {"r²SCAN+rVV10": 1.27, "rev-vdW-DF2": 1.18, "optB88-vdW": 1.22, "HSE06-D3(BJ)": 1.24, "ωB97M-V": 1.18, "spread": "0.09 eV (7%)"}, "vibrations": "calculated and estimated", "notes_on_the_results": {"doubts": ["No barrier was found on the path to its product, so its rate is an upper limit."]}}, "other_reactions": [{"equation": "BuSH → SBu* + H*, by S–H scission", "r²SCAN+rVV10": {"reaction_energy_eV": -2.05}, "notes_on_the_results": {"doubts": ["No barrier was found."]}}], "notes_on_the_results": {"doubts": ["The face has rearranged under the bound molecule, in that 4 of its Zn–O bonds parted. The binding includes that, and no barrier to it was searched for."]}}}, "inhibitor_layers": {"Cu(111)": {"form": "a layer of C₄H₉S from BuSH, held by S–Cu bonds (BuSH → C₄H₉S* + ½ H₂)", "molecules_in_the_cell": 9, "molecules_per_nm2": 6.1, "height_Å": 7.9, "bonds_to_the_face": {"S–Cu": {"for_each_molecule": 3.0, "mean_Å": 2.31}}, "share_of_the_face_hidden_from_above": 0.97, "widest_opening_from_above_Å": 0.4, "widest_opening_with_one_missing_Å": 2.2, "loss_by_heat": {"equation": "C₄H₉S* → C₄H₉* + S*", "doubts": ["Some of these results are doubtful; see the notes after them."], "reaction_energy_eV": {"r²SCAN+rVV10": 1.39, "rev-vdW-DF2": 1.29, "optB88-vdW": 1.25, "spread": "0.14 eV (10%)"}, "vibrations": "calculated and estimated", "log10_rate_of_crossing_its_top_per_molecule_per_second": {"r²SCAN+rVV10": [-5.1, 0.7], "rev-vdW-DF2": [-3.7, -0.5, 1.7], "optB88-vdW": [-3.4, -0.3, 1.9]}, "notes_on_the_results": {"doubts": ["By r²SCAN+rVV10 at 250 °C its product mostly falls back, so its rate of crossing is an upper limit on its decomposing by this path.", "In C₄H₉S* → C₄H₉* + S* nothing was followed to the gas. Its products lie where the path ended, which may be far above their lowest places. So the molecule may decompose nearly as fast as it crosses that top."]}}, "loss_by_H₂O": {"equation": "C₄H₉S* + H₂O → BuSH + OH*", "doubts": ["Some of these results are doubtful; see the notes after them."], "reaction_energy_with_the_by_product_in_the_gas_eV": {"r²SCAN+rVV10": 1.75, "rev-vdW-DF2": 1.65, "optB88-vdW": 1.76, "spread": "0.11 eV (6%)"}, "the_same_with_the_product_settled_to_a_lower_form_which_the_rates_do_not_use_eV": {"r²SCAN+rVV10": 1.51, "rev-vdW-DF2": 1.42, "optB88-vdW": 1.52, "spread": "0.10 eV (7%)"}, "vibrations": "calculated", "notes_on_the_results": {"doubts": ["A stretch of its way has no located saddle, and a higher one may lie there.", "This is of H₂O's binding. No bound state of the whole molecule was found."]}}}, "ZnO": {"form": "a layer of C₄H₉S from BuSH, held by S–Zn bonds, in place of some of the face's OH (BuSH + OH* → C₄H₉S* + H₂O)", "molecules_in_the_cell": 8, "molecules_per_nm2": 5.5, "height_Å": 6.4, "bonds_to_the_face": {"S–Zn": {"for_each_molecule": 2.0, "mean_Å": 2.4}}, "share_of_the_face_hidden_from_above": 0.99, "widest_opening_from_above_Å": 0.4, "widest_opening_with_one_missing_Å": 2.3, "loss_by_heat": {"equation": "C₄H₉S* → C₄H₈ + SH*", "reaction_energy_with_the_by_product_in_the_gas_eV": {"r²SCAN+rVV10": 1.39, "rev-vdW-DF2": 1.3, "optB88-vdW": 1.49, "HSE06-D3(BJ)": 1.44, "ωB97M-V": 1.44, "spread": "0.19 eV (14%)"}, "vibrations": "calculated", "log10_rate_per_molecule_per_second": {"r²SCAN+rVV10": [-17.6, -11.6, -7.4], "rev-vdW-DF2": [-16.5, -10.7, -6.7], "optB88-vdW": [-16.9, -11.0, -6.9], "HSE06-D3(BJ)": [-19.1, -12.8, -8.5], "ωB97M-V": [-20.3, -13.7, -9.2], "spread": [3.8, 3.0, 2.5]}}}}, "precursor_on_a_full_layer": {"Cu(111)": {"note": "These take the layer as given, though r²SCAN+rVV10 doesn't show it to stay at 350 °C.", "cell": "1.48 nm², with 234 atoms in the slab and its layer, 2×2 k-points and a cutoff of 510 eV", "whole_molecule": {"held_by": "no bond or hydrogen bond, going by distances", "shortest_distances_Å": {"its Hf to an inhibitor's H": 2.91}, "height_of_its_Hf_above_the_undisturbed_layer's_highest_heavy_atom_Å": 3.7, "bader_charge_of_the_bound_molecule_e": -0.02, "binding_energy_eV": {"r²SCAN+rVV10": -0.3, "rev-vdW-DF2": -0.29, "optB88-vdW": -0.44, "spread": "0.15 eV (50%)"}, "vibrations": "estimated", "desorption": {"log10_rate_constant_per_second": {"r²SCAN+rVV10": ["at once", "at once", "at once"], "rev-vdW-DF2": ["at once", "at once", "at once"], "optB88-vdW": [12.5, "at once", "at once"]}}}, "fastest_reaction_by_r²SCAN+rVV10_at_250_C": {"equation": "HfCl₄ → HfCl₃* + Cl*", "doubts": ["Its way in between the inhibitors wasn't followed all the way from the gas, and may have a higher point.", "Some of these results are doubtful; see the notes after them."], "sort": "scission of its Hf–Cl bond", "lengths_at_its_top_Å": {"Hf–Cl, parting": 3.44}, "vibrations": "from the clean face and estimated", "log10_prefactor_per_second_at_250_C": 12.7, "notes_on_the_results": {"doubts": ["Its product is a neutral HfC₄H₉SCl₃ with no bond to the face or the layer, which could desorb. That wasn't calculated, so its rate isn't that of anything's staying, and leaves out any escape before that product falls back.", "The search moved inhibitors by up to 2.3 Å across the face, and the energies include that. No barrier to those moves was calculated, so the layer may block more than this shows.", "Other bonds changed too, or an inhibitor was pushed up, and the energies include that."]}}}, "ZnO": {"cell": "1.44 nm², with 248 atoms in the slab and its layer, 1×1 k-points and a cutoff of 540 eV", "not_searched": ["The layer leaves no site for exchange of its Cl with the face's O–H."], "whole_molecule": {"held_by": "no bond or hydrogen bond, going by distances", "shortest_distances_Å": {"its Hf to an inhibitor's H": 2.9}, "height_of_its_Hf_above_the_undisturbed_layer's_highest_heavy_atom_Å": 3.1, "bader_charge_of_the_bound_molecule_e": 0.0, "binding_energy_eV": {"r²SCAN+rVV10": -0.33, "rev-vdW-DF2": -0.29, "optB88-vdW": -0.45, "HSE06-D3(BJ)": -0.4, "spread": "0.16 eV (48%)"}, "vibrations": "estimated", "desorption": {"log10_rate_constant_per_second": {"r²SCAN+rVV10": ["at once", "at once", "at once"], "rev-vdW-DF2": ["at once", "at once", "at once"], "optB88-vdW": [12.5, "at once", "at once"], "HSE06-D3(BJ)": ["at once", "at once", "at once"]}}}, "other_reactions": [{"equation": "HfCl₄ → HfCl₃* + Cl*", "doubts": ["Its way in between the inhibitors wasn't followed all the way from the gas, and may have a higher point.", "Some of these results are doubtful; see the notes after them."], "notes_on_the_results": {"doubts": ["At 250 °C its product mostly falls back.", "Its saddle wasn't followed down to the reactants and the products.", "Other bonds changed too, or an inhibitor was pushed up, and the energies include that."]}}]}}, "precursor_on_a_layer_with_one_molecule_missing": {"Cu(111)": {"note": "These take the layer as given, though r²SCAN+rVV10 doesn't show it to stay at 350 °C.", "cell": "1.48 nm², with 220 atoms in the slab and its layer, 2×2 k-points and a cutoff of 510 eV", "not_searched": ["The products of scission of its Hf–Cl bond didn't keep their bonds as DFT relaxed them."], "whole_molecule": {"held_by": "no bond or hydrogen bond, going by distances", "shortest_distances_Å": {"its Hf to an inhibitor's H": 3.04}, "height_of_its_Hf_above_the_undisturbed_layer's_highest_heavy_atom_Å": 1.5, "bader_charge_of_the_bound_molecule_e": 0.01, "binding_energy_eV": {"r²SCAN+rVV10": -0.52, "rev-vdW-DF2": -0.45, "optB88-vdW": -0.69, "spread": "0.24 eV (46%)"}, "vibrations": "estimated", "desorption": {"log10_prefactor_per_second_at_250_C": 16.5, "log10_rate_constant_per_second": {"r²SCAN+rVV10": [11.6, 12.6, "at once"], "rev-vdW-DF2": [12.4, "at once", "at once"], "optB88-vdW": [9.6, 10.9, 11.8], "spread": [2.8, null, null]}}}}, "ZnO": {"cell": "1.44 nm², with 236 atoms in the slab and its layer, 1×1 k-points and a cutoff of 540 eV", "doubts": ["Some of these results are doubtful; see the notes after them."], "whole_molecule": {"held_by": "bonding of its Hf to the face's O, bonding of its Hf to an inhibitor's S, bonding of its Cl to the face's Zn and hydrogen bonding of its Cl to the face's H", "shortest_distances_Å": {"its Cl to the face's Zn": 2.43, "its Hf to an inhibitor's S": 2.72, "its Hf to the face's O": 2.09}, "height_of_its_Hf_above_the_undisturbed_layer's_highest_heavy_atom_Å": -3.5, "bader_charge_of_the_bound_molecule_e": -0.15, "binding_energy_eV": {"r²SCAN+rVV10": -0.86, "rev-vdW-DF2": -0.36, "optB88-vdW": -0.64, "HSE06-D3(BJ)": -1.0, "ωB97M-V": -1.05, "spread": "0.69 eV (80%)"}, "vibrations": "estimated", "desorption": {"log10_prefactor_per_second_at_250_C": 17.9, "log10_rate_constant_per_second": {"r²SCAN+rVV10": [8.2, 10.0, 11.3], "rev-vdW-DF2": ["at once", "at once", "at once"], "optB88-vdW": [10.8, 12.2, 13.1], "HSE06-D3(BJ)": [6.5, 8.7, 10.2], "ωB97M-V": [5.9, 8.2, 9.8]}}}, "fastest_reaction_by_r²SCAN+rVV10_at_250_C": {"equation": "[C₄H₉S]* + HfCl₄ → Cl* + [C₄H₉S]HfCl₃, where the inhibitor's group is in square brackets", "doubts": ["Some of these results are doubtful; see the notes after them."], "sort": "an attack at the S that anchors the inhibitor, with a ligand going to the face's Zn", "reaction_energy_with_the_by_product_in_the_gas_eV": {"r²SCAN+rVV10": 0.57, "rev-vdW-DF2": 0.61, "optB88-vdW": 0.76, "HSE06-D3(BJ)": 0.62, "ωB97M-V": 0.66, "spread": "0.19 eV (33%)"}, "vibrations": "estimated", "notes_on_the_results": {"doubts": ["Its energy rises all the way to its products, with no transition state.", "The surface without what leaves was built afresh from the undisturbed layer, which gave a lower form than the search's own. No path to that form was searched.", "Other bonds changed too, or an inhibitor was pushed up, and the energies include that."]}}, "notes_on_the_results": {"doubts": ["Other bonds changed too, or an inhibitor was pushed up, and the energies include that."]}}}, "comparison": {"about": "These are calculated steps on ideal slabs, and no forecast of whether or where a film grows, even where the methods agree. A rule that we built on such steps called 22 of 50 published cases of selective deposition rightly (44%), where always saying “no selectivity” gets 25. What follows comes from the same states as the rates above. The precursor's uptake is how often an empty site gains it for at least a second. Where the bound molecule stays that long, every collision is assumed to count, less any that a calculated saddle before that state turns back. Otherwise it's the collisions times the chance of its likeliest reaction that leaves its central atom there. It has a range where a product can fall back or carry that atom off, or where the whole molecule, if it ignored its neighbours, would fill most sites but leaves within a second, as the further step that uses that state up takes a second or no time. Where r²SCAN+rVV10 has a by-product leave within that second, its calculated exit is the further step, and gives no range. By our own criterion the inhibitor stays where a lone molecule takes the layer's form within 100 s at 100 Pa, and then can't return to the gas within a second. A form that loses an H to a metal, or an acidic one to a bare metallic nitride's N or a metal's adsorbed O (whose hop to the metal is assumed), stays instead unless it's over 0.2 eV uphill in free energy, with that H adsorbed or gone as H₂ at 0.1 Pa, and always where we lack the H's energy. The layer is then taken to be complete, unless heat removes one of its molecules, or takes one over the top of a scission on a metal (other than a β hydrogen's), within a second, which may only thin it, and the precursor then has no rate. Nor has it where a form that wouldn't last crosses such a top, or loses one of two fragments other than H, sooner than it returns to the gas. Otherwise, where no form stays the surface is taken to be clean, though a few molecules may still break there, and where only another form does, whose layer wasn't calculated, the precursor has no rate. A layer is full by our own cut-off on what a further molecule gains, and a missing molecule's site is as it was before the inhibitor came. Further bonds, cross-links and reactions of a molecule's leftover ligands are left out, and only a few sorts of loss were searched. A form that has given off a by-product is assumed not to return, though on a hydroxylated oxide it might, by taking a neighbouring OH's proton.", "the_inhibitor's_fate": {"Cu(111)": {"r²SCAN+rVV10": ["stays", "stays", "may decompose"], "rev-vdW-DF2": ["stays", "stays", "may decompose"], "optB88-vdW": ["stays", "stays", "thins or decomposes"]}, "ZnO": {"r²SCAN+rVV10": ["stays", "stays", "stays"], "rev-vdW-DF2": ["stays", "stays", "stays"], "optB88-vdW": ["stays", "stays", "stays"], "HSE06-D3(BJ)": ["stays", "stays", "stays"], "ωB97M-V": ["stays", "stays", "stays"]}}, "log10_of_the_precursor's_uptake_on_Cu(111)_over_that_on_ZnO": {"without the inhibitor": {"r²SCAN+rVV10": ["-3.0 to 0.0", "-5.5 to 0.0", "-7.2 to 0.0"], "rev-vdW-DF2": ["-8.8 to 0.0", "-10.2 to 0.0", "-11.1 to -0.1"], "optB88-vdW": ["-8.1 to 0.0", "-9.6 to 0.0", "-10.6 to 0.0"], "spread": [5.8, 4.7, 3.9]}}, "at_250_C": {"the inhibitor": "By r²SCAN+rVV10, on Cu(111) the inhibitor stays, and on ZnO it stays. On Cu(111) heat breaks up a better-held molecule of the layer in very roughly 10^2 s (C₄H₉S* → C₄H₉* + S*, +1.4 eV), though its fragments lie so high, where its path ended, that they would nearly always rejoin. What that leaves can differ from the calculated gap. On ZnO no rate is given for the layer's loss by H₂O.", "without the inhibitor": "By r²SCAN+rVV10, on Cu(111) the precursor is taken up by reacting (HfCl₄ → HfCl₃* + Cl*), at about 10^-1 s⁻¹, or at about 10^4 s⁻¹ if that product, which can fall back, is used up at once. On ZnO the precursor binds by 3.8 eV and stays, and is assumed to be taken up at every collision, which is an upper limit, as any barrier on its way in is left out. On ZnO the face has to rearrange to reach its bound state. Its calculated uptake is left undecided between the two by all 3 methods."}}, "run_times": {"about": "Measured hours of all the calculations that this pair draws on, most of which other records share. A card is a GPU.", "programs": ["dft", "dft", "PET-MAD-S 1.6.0", "dft-python", "simple-dftd3 1.7"], "r²SCAN+rVV10": {"core_hours": 1299.67}, "rev-vdW-DF2": {"core_hours": 201.94}, "optB88-vdW": {"core_hours": 203.03}, "HSE06-D3(BJ)": {"core_hours": 146.35}, "ωB97M-V": {"core_hours": 368.23, "card_hours": 0.01}, "searches, and other runs": {"core_hours": 1145.9, "card_hours": 0.34}}}